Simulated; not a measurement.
{"formula": "Ni4Zn9", "space_group": "I-43m", "property": "orbital make-up of the electronic states", "method": {"name": "r²SCAN, with Löwdin's projections of the states", "program": "our DFT code", "known_error": "In our tests on 61 crystals, our DFT code and VASP agreed within 0.05 eV on a centre and 1 point on a share nine times in ten, but another choice of orbitals often changes a share by 10 to 60% of itself, and typically moves a centre by 0.1 eV, or by 0.3 for an early metal's d and 0.7 for a metal's p."}, "notes": ["Our DFT code projects the states on free atoms' orbitals, made orthogonal by Löwdin's method, and our own script averages over energy, so counts and shares are approximate.", "A shell's centre is the mean energy of the middle 80% of its filled states, over all its element's atoms, and its marks are the means around their 10% and 90% points. Its count includes its share of the bonds, so a formally empty shell has one too.", "In our tests against measurement (in arXiv:1505.05245 and arXiv:2007.11150), r²SCAN put the d states of Zn and Cd 1.6 to 3.2 eV too high.", "Energies are from the Fermi level, and states are counted down to −12 eV, or −17 for Zn 3d. A shell may have gaps between its marks, so its centre is a mean and needn't be a level. Weight in a distant band can pull a mark far out, and the centre too.", "Densities of states are of both spins, and are converged to about 5%, except beside narrow peaks and in dips. Those at the Fermi level are averaged over about 0.1 eV, so beside a steep edge they take in its tail."], "caution": "Some of these results are doubtful; see the notes after them.", "structure": {"cell": {"a": 8.74}, "sites": [["Ni", "8c", 0.1007, 0.1007, 0.1007], ["Ni", "8c", 0.3319, 0.3319, 0.3319], ["Zn", "12e", 0.351, 0, 0], ["Zn", "24g", 0.2009, 0.2009, 0.5531]], "relaxed_in": "r²SCAN", "starting_structure": "a guess, made by putting other elements into another crystal's structure, and relaxing or resizing it with learned potentials"}, "values": {"filled_shells": {"Ni 3d": {"electrons_per_atom": 9.0, "centre_eV": -1.9, "lower_mark_eV": -3.5, "upper_mark_eV": -0.6}, "Zn 3d": {"electrons_per_atom": 10.0, "centre_eV": -7.68, "lower_mark_eV": -8.3, "upper_mark_eV": -7.1}}, "states_at_the_fermi_level_per_eV_per_atom": 0.57, "mean_states_per_eV_per_atom_in_ranges_from_the_fermi_level": {"−1.5 to 0 eV": 0.85, "−0.3 to 0 eV": 0.58, "0 to 0.3 eV": 0.53, "0 to 1.5 eV": 0.26}, "shares_at_the_fermi_level_percent": {"Ni 3d": 56, "Zn 3d": 1, "the rest": 43}, "states_at_the_fermi_level_per_eV_per_atom_of_its_element": {"Ni 3d": 1.03, "Zn 3d": 0.009}}, "ground_state": {"method": "r²SCAN", "program": "our DFT code", "energy_above_hull_meV_per_atom": 68, "magnetic_order": "ferromagnetic", "kind_of_order_is_decided_in_this_method": false}, "notes_on_the_results": {"notes": ["Within 1.5 eV of the Fermi level the density of states, per eV and atom and averaged over about 0.1 eV, is highest (1.29) at the lower end of that range. Within 1.5 eV of the Fermi level it is lowest (0.11) at +1.00 eV.", "The rest of the states lies in shells that aren't named, such as most elements' outer s, or in no orbital, as between the atoms. At the Fermi level it is so large that the named shells are a poor description. Most metals' empty p shells aren't projected on, so their neighbours' counts and shares take in part of that weight.", "The remaining notes are on the crystal's structure and ground state.", "The magnetic order is undecided, since the lowest states are too close to rank with confidence. DFT often gives a metal weak moments that the real one lacks, so this one's may not be real."]}, "run_times": {"this_property": ["Our DFT code, r²SCAN single point with density of states, 2 runs (26 atoms, 11×11×11 k-mesh for the density of states, spin-polarised): 6.7 min (6×6×6 k-mesh) and 7.0 min (9×9×9 k-mesh) on 16 vCPUs (Intel Xeon)."]}}